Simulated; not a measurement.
{"formula": "LiMgVO4", "space_group": "Cmcm", "property": "the electronic and static permittivities, Born charges and optical vibrations at Γ", "method": {"name": "the dielectric response, starting from the crystal as relaxed in HSEsol", "program": "our DFT code", "run_in": "HSEsol", "as_run": ["Our DFT code calculated the response to a field and the vibrations at Γ by perturbation theory in HSEsol, for the relaxed crystal. The force constants come from a coarser k-mesh than usual, and are corrected by the change that r²SCAN shows between the two."], "by_quantity": ["birefringence: HSEsol, of the electrons alone, at long wavelengths; in size", "refractive index: HSEsol, of the electrons alone, at long wavelengths"], "in_general": "Perturbation theory gives the electronic permittivity and, except in most magnets, the Born charges. Where it can't take the ground state's functional, another stands in. Harmonic vibrations give the ions' part. Against measurements, r²SCAN's electronic permittivity was typically 5% off (HSE06's 2%), at worst 31% high or 66% low, and the top frequency 3%. Across 120 crystals, r²SCAN's static permittivity was typically 4% off below 20, and 21% above. Our DFT code gives the electrons' response and force constants. A repeat uses VASP. Our own scripts take slopes where runs give only forces or Berry phases, impose symmetry and sum rules, find the modes, and apply Gonze and Lee's formulas."}, "notes": ["Our DFT code calculated the response to a field and the vibrations at Γ by perturbation theory in HSEsol, for the relaxed crystal. The force constants come from a coarser k-mesh than usual, and are corrected by the change that r²SCAN shows between the two."], "structure": {"cell": {"a": 5.578, "b": 8.504, "c": 6.173}, "sites": [["Li", "4c", 0, 0.3374, 0.25], ["Mg", "4a", 0, 0, 0], ["V", "4c", 0, 0.6455, 0.25], ["O", "8f", 0, 0.2416, 0.5309], ["O", "8g", 0.2442, 0.5205, 0.25]], "relaxed_in": "HSEsol", "starting_structure": "a measured one from the Crystallography Open Database"}, "values": {"electronic_permittivity": 3.3, "static_permittivity": 8.9, "refractive_index": 1.816, "birefringence": 0.026, "lowest_optical_vibration_at_Γ_in_cm⁻¹": 116, "highest_vibration_at_Γ_without_the_longitudinal_shift_in_cm⁻¹": 958, "highest_vibration_at_Γ_with_the_longitudinal_shift_in_cm⁻¹": 1028}, "notes_on_the_results": {"notes": ["Electronic permittivity ε∞, with the ions held: 3.25 along a, 3.35 along b and 3.30 along c, with a mean of 3.30. Well below the gap and above the vibrations, the mean gives a refractive index of 1.816, and the birefringence is 0.026.", "Born charges in e, as means over directions: Li +1.09 (principal values +0.87, +1.10 and +1.31), Mg +2.47 (principal values +2.08, +2.54 and +2.80), V +3.55, O1 −1.71 (principal values −3.08, −1.10 and −0.96), O2 −1.85 (principal values −3.17, −1.21 and −1.16).", "Static permittivity, with the ions free and the cell held: 11.5 along a, 8.19 along b and 7.09 along c, with a mean of 8.94. Of the 5.64 that the ions add to the mean, 1.36 comes from the vibration at 194 cm⁻¹ (kinetic energy 52% O and 41% Li), 0.94 from that at 331 cm⁻¹ (65% Mg and 25% O) and 0.93 from that at 323 cm⁻¹ (69% Mg and 23% O). The polar vibrations' mean frequency, weighted by what each adds and taken over inverse squares, is 289 cm⁻¹.", "Optical vibrations at Γ, without the longitudinal shift, run from 116 to 958 cm⁻¹, and number 39. The lowest one's kinetic energy is 46% O, 43% V and 11% Li, and the highest one's 86% O and 13% V. With the field that a long polar wave brings, the highest frequency in any direction is 1028 cm⁻¹, and that vibration's kinetic energy is 74% O and 24% V."]}, "run_times": {"this_calculation": ["Our DFT code, HSEsol DFPT Γ-point phonons with their ground state (14 atoms, 36 k-points): 6.0 min on 16 vCPUs (AMD EPYC).", "Our DFT code, r²SCAN DFPT Γ-point phonons with their ground state, 2 runs (14 atoms): 7 s (36 k-points) and 14 s (60 k-points) on 16 vCPUs (AMD EPYC).", "Our DFT code, HSEsol single point (14 atoms, 16 k-points): 10 s on 16 vCPUs (AMD EPYC).", "Our DFT code, HSEsol DFPT permittivity and Born charges with their ground state (14 atoms, 16 k-points): 2.1 min on 16 vCPUs (AMD EPYC).", "Together these used 2.3 vCPU-hours."]}}